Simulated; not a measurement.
{"material": "amorphous Al₀.₉Sn₀.₁O₁.₅₅ on GaN", "family": "amorphous insulators on GaN and silicon carbide", "design": {"channel": "GaN", "host": "Al", "guest": "Sn", "share": 0.1, "nitrogen": 0}, "what": "one periodic stack of amorphous Al₀.₉Sn₀.₁O₁.₅₅ and GaN(0001), with two interfaces", "formula": "Al46Ga120Sn5H18N120O88", "method": "Quenched from the melt with the learned potential PET-MAD, and partly relaxed in r²SCAN with the channel's inner planes held. The barriers use this stack's line-up, HSE06 edges for the channel, and dielectric-dependent PBE0 edges for the vibrating glass. The channel is two mirrored halves, whose backs are capped with hydrogen and face each other across a gap.", "check_against_measurements": {"summary": "Barriers for holes were compared with 18 photoemission values from three groups, mostly of simple oxides on GaN. A change of insulator within one group's values was 0.63 eV off, against 1.03 eV for predicting no change, but among the metal oxides alone it was hardly better than predicting no change. Barriers for electrons failed the same check (1.6 eV off, no better than no change), and oxynitrides, the interface's own dipole and the other properties are unchecked.", "properties": {"barrier for holes": {"bar": "missed, with an error in a change of 0.63 eV, where 0.5 was allowed and predicting no change gives 1.03", "least_change_taken_as_resolved": "0.65 eV"}}, "failed": {"barrier for electrons": "an error in a change of 1.63 eV, against a bar of 0.50 and 1.60 for predicting no change"}}, "known_limit": "Against 12 measured cases on GaN and SiC, ten of this method's conduction edges were within about 0.8 eV, as often high as low. MgO's was about 3 eV too low, and that of an oxide of Al and Ti 1.5 eV too high. So a change in the barrier for electrons between insulators was no better than predicting none.", "caveats": ["By our own rule, a cell is partly crystallised if its cations' strongest Bragg peak is over half a perfect crystal's. Glassy ones have 0.15 to 0.4 of it, and some lie between.", "The hybrid's gaps of these glasses can miss those of real films by about 2 eV either way. Silica's is 9.9 eV against a measured 8.9 (Afanas'ev and Stesmans, 2000), and MgO's barriers on GaN are 2.3 eV for holes and 0.1 for electrons, against a measured 1.2 and 2.8 (Supardan and colleagues, 2019)."], "against_photoemission": "This very pair wasn't compared. In the check's Al₂O₃ on GaN, the insulator's conduction edge over the channel's valence edge is 0.13 eV above the median of 3 series of measurements (whose values span 0.8 eV), and the barrier for holes is within 0.1 eV of the median of 2 series of measurements (whose values span 0.8 eV). This design may miss by another amount.", "quench_ps": 13.8, "partly_crystallised": false, "strongest_bragg_peak_of_the_cations": 0.179, "barriers_ev": {"electrons": 1.731, "holes": 1.139}, "r2scan_gap_at_one_k_point_ev": 1.474, "largest_force_left_ev_angstrom": 0.101, "structure_from_learned_potential": {"lattice_angstrom": [[9.567, 5.524, 0.0], [-9.567, 5.524, 0.0], [0.0, 0.0, 45.918]], "sites_fractional": [["Ga", 0.0083, 0.5044, 0.6128], ["Ga", 0.1727, 0.8353, 0.6116], ["Ga", 0.9966, 0.001, 0.6138], ["Ga", 0.1782, 0.3367, 0.6108], ["Ga", 0.3368, 0.6703, 0.6111], ["Ga", 0.3338, 0.1676, 0.61], ["Ga", 0.5066, 0.4986, 0.6084], ["Ga", 0.6647, 0.8293, 0.6111], ["Ga", 0.5004, 0.0044, 0.6105], ["Ga", 0.6709, 0.3357, 0.6081], ["Ga", 0.8328, 0.6632, 0.6111], ["Ga", 0.8319, 0.1627, 0.6101], ["N", 0.1703, 0.6689, 0.5967], ["N", 0.3339, 0.0012, 0.5962], ["N", 0.1625, 0.1635, 0.5975], ["N", 0.3402, 0.5051, 0.5965], ["N", 0.5033, 0.8381, 0.5975], ["N", 0.501, 0.3285, 0.5947], ["N", 0.6704, 0.6678, 0.5958], ["N", 0.8321, 0.9964, 0.5972], ["N", 0.6694, 0.1669, 0.596], ["N", 0.8426, 0.5038, 0.5969], ["N", 0.0021, 0.8357, 0.5998], ["N", 0.0038, 0.333, 0.5992], ["Ga", 0.167, 0.6671, 0.5546], ["Ga", 0.3333, 0.0001, 0.5542], ["Ga", 0.1655, 0.1657, 0.5547], ["Ga", 0.3342, 0.501, 0.5542], ["Ga", 0.5006, 0.8341, 0.5547], ["Ga", 0.4998, 0.3322, 0.5533], ["Ga", 0.6674, 0.6671, 0.5539], ["Ga", 0.8334, 0.9992, 0.5546], ["Ga", 0.6666, 0.1662, 0.5539], ["Ga", 0.8355, 0.5013, 0.5544], ["Ga", 0.0006, 0.8342, 0.5556], ["Ga", 0.0006, 0.3338, 0.5553], ["N", 0.0, 0.5, 0.5405], ["N", 0.1667, 0.8333, 0.5405], ["N", 0.0, 0.0, 0.5405], ["N", 0.1667, 0.3333, 0.5405], ["N", 0.3333, 0.6667, 0.5405], ["N", 0.3333, 0.1667, 0.5405], ["N", 0.5, 0.5, 0.5405], ["N", 0.6667, 0.8333, 0.5405], ["N", 0.5, 0.0, 0.5405], ["N", 0.6667, 0.3333, 0.5405], ["N", 0.8333, 0.6667, 0.5405], ["N", 0.8333, 0.1667, 0.5405], ["Ga", 0.0, 0.5, 0.4979], ["Ga", 0.1667, 0.8333, 0.4979], ["Ga", 0.0, 0.0, 0.4979], ["Ga", 0.1667, 0.3333, 0.4979], ["Ga", 0.3333, 0.6667, 0.4979], ["Ga", 0.3333, 0.1667, 0.4979], ["Ga", 0.5, 0.5, 0.4979], ["Ga", 0.6667, 0.8333, 0.4979], ["Ga", 0.5, 0.0, 0.4979], ["Ga", 0.6667, 0.3333, 0.4979], ["Ga", 0.8333, 0.6667, 0.4979], ["Ga", 0.8333, 0.1667, 0.4979], ["N", 0.1667, 0.6667, 0.484], ["N", 0.3333, 1.0, 0.484], ["N", 0.1667, 0.1667, 0.484], ["N", 0.3333, 0.5, 0.484], ["N", 0.5, 0.8333, 0.484], ["N", 0.5, 0.3333, 0.484], ["N", 0.6667, 0.6667, 0.484], ["N", 0.8333, 1.0, 0.484], ["N", 0.6667, 0.1667, 0.484], ["N", 0.8333, 0.5, 0.484], ["N", 0.0, 0.8333, 0.484], ["N", 1.0, 0.3333, 0.484], ["Ga", 0.1667, 0.6667, 0.4414], ["Ga", 0.3333, 1.0, 0.4414], ["Ga", 0.1667, 0.1667, 0.4414], ["Ga", 0.3333, 0.5, 0.4414], ["Ga", 0.5, 0.8333, 0.4414], ["Ga", 0.5, 0.3333, 0.4414], ["Ga", 0.6667, 0.6667, 0.4414], ["Ga", 0.8333, 1.0, 0.4414], ["Ga", 0.6667, 0.1667, 0.4414], ["Ga", 0.8333, 0.5, 0.4414], ["Ga", 0.0, 0.8333, 0.4414], ["Ga", 1.0, 0.3333, 0.4414], ["N", 0.0, 0.5, 0.4274], ["N", 0.1667, 0.8333, 0.4274], ["N", 0.0, 0.0, 0.4274], ["N", 0.1667, 0.3333, 0.4274], ["N", 0.3333, 0.6667, 0.4274], ["N", 0.3333, 0.1667, 0.4274], ["N", 0.5, 0.5, 0.4274], ["N", 0.6667, 0.8333, 0.4274], ["N", 0.5, 0.0, 0.4274], ["N", 0.6667, 0.3333, 0.4274], ["N", 0.8333, 0.6667, 0.4274], ["N", 0.8333, 0.1667, 0.4274], ["Ga", 0.0, 0.5, 0.3848], ["Ga", 0.1667, 0.8333, 0.3848], ["Ga", 0.0, 0.0, 0.3848], ["Ga", 0.1667, 0.3333, 0.3848], ["Ga", 0.3333, 0.6667, 0.3848], ["Ga", 0.3333, 0.1667, 0.3848], ["Ga", 0.5, 0.5, 0.3848], ["Ga", 0.6667, 0.8333, 0.3848], ["Ga", 0.5, 0.0, 0.3848], ["Ga", 0.6667, 0.3333, 0.3848], ["Ga", 0.8333, 0.6667, 0.3848], ["Ga", 0.8333, 0.1667, 0.3848], ["N", 0.1667, 0.6667, 0.3708], ["N", 0.3333, 1.0, 0.3708], ["N", 0.1667, 0.1667, 0.3708], ["N", 0.3333, 0.5, 0.3708], ["N", 0.5, 0.8333, 0.3708], ["N", 0.5, 0.3333, 0.3708], ["N", 0.6667, 0.6667, 0.3708], ["N", 0.8333, 1.0, 0.3708], ["N", 0.6667, 0.1667, 0.3708], ["N", 0.8333, 0.5, 0.3708], ["N", 0.0, 0.8333, 0.3708], ["N", 1.0, 0.3333, 0.3708], ["H", 0.3333, 1.0, 0.3486], ["H", 0.1667, 0.1667, 0.3486], ["H", 0.3333, 0.5, 0.3486], ["H", 0.5, 0.8333, 0.3486], ["H", 0.6667, 0.6667, 0.3486], ["H", 0.6667, 0.1667, 0.3486], ["H", 0.8333, 0.5, 0.3486], ["H", 0.0, 0.8333, 0.3486], ["H", 1.0, 0.3333, 0.3486], ["Ga", 0.0007, 0.49, 0.9979], ["Ga", 0.1641, 0.8322, 0.003], ["Ga", 0.0051, 0.0037, 0.0012], ["Ga", 0.1674, 0.3278, 0.9986], ["Ga", 0.3349, 0.6717, 0.0004], ["Ga", 0.3378, 0.1669, 0.0019], ["Ga", 0.5072, 0.4984, 0.9998], ["Ga", 0.6596, 0.8244, 0.0012], ["Ga", 0.502, 0.002, 0.0021], ["Ga", 0.6667, 0.3323, 0.9984], ["Ga", 0.8374, 0.6671, 0.0019], ["Ga", 0.8286, 0.161, 0.9979], ["N", 0.1624, 0.6605, 0.0136], ["N", 0.3338, 0.9986, 0.0151], ["N", 0.1713, 0.1686, 0.0151], ["N", 0.3361, 0.5007, 0.0114], ["N", 0.5002, 0.8345, 0.0154], ["N", 0.5048, 0.3333, 0.0149], ["N", 0.6691, 0.6641, 0.0153], ["N", 0.8305, 0.9956, 0.0121], ["N", 0.6686, 0.1683, 0.0141], ["N", 0.837, 0.4974, 0.0123], ["N", 0.0003, 0.835, 0.0154], ["N", 0.9989, 0.3241, 0.0132], ["Ga", 0.1655, 0.6648, 0.0564], ["Ga", 0.3338, 0.0003, 0.0573], ["Ga", 0.1675, 0.1676, 0.057], ["Ga", 0.3337, 0.4997, 0.0555], ["Ga", 0.5001, 0.8334, 0.0573], ["Ga", 0.5014, 0.3337, 0.0568], ["Ga", 0.6668, 0.6661, 0.0571], ["Ga", 0.8329, 0.0, 0.0558], ["Ga", 0.6676, 0.1677, 0.0564], ["Ga", 0.8339, 0.4989, 0.0558], ["Ga", 0.9998, 0.8338, 0.0574], ["Ga", 0.9998, 0.3317, 0.0559], ["N", 0.0, 0.5, 0.0705], ["N", 0.1667, 0.8333, 0.0705], ["N", 0.0, 0.0, 0.0705], ["N", 0.1667, 0.3333, 0.0705], ["N", 0.3333, 0.6667, 0.0705], ["N", 0.3333, 0.1667, 0.0705], ["N", 0.5, 0.5, 0.0705], ["N", 0.6667, 0.8333, 0.0705], ["N", 0.5, 0.0, 0.0705], ["N", 0.6667, 0.3333, 0.0705], ["N", 0.8333, 0.6667, 0.0705], ["N", 0.8333, 0.1667, 0.0705], ["Ga", 0.0, 0.5, 0.1131], ["Ga", 0.1667, 0.8333, 0.1131], ["Ga", 0.0, 0.0, 0.1131], ["Ga", 0.1667, 0.3333, 0.1131], ["Ga", 0.3333, 0.6667, 0.1131], ["Ga", 0.3333, 0.1667, 0.1131], ["Ga", 0.5, 0.5, 0.1131], ["Ga", 0.6667, 0.8333, 0.1131], ["Ga", 0.5, 0.0, 0.1131], ["Ga", 0.6667, 0.3333, 0.1131], ["Ga", 0.8333, 0.6667, 0.1131], ["Ga", 0.8333, 0.1667, 0.1131], ["N", 0.1667, 0.6667, 0.1271], ["N", 0.3333, 1.0, 0.1271], ["N", 0.1667, 0.1667, 0.1271], ["N", 0.3333, 0.5, 0.1271], ["N", 0.5, 0.8333, 0.1271], ["N", 0.5, 0.3333, 0.1271], ["N", 0.6667, 0.6667, 0.1271], ["N", 0.8333, 1.0, 0.1271], ["N", 0.6667, 0.1667, 0.1271], ["N", 0.8333, 0.5, 0.1271], ["N", 0.0, 0.8333, 0.1271], ["N", 1.0, 0.3333, 0.1271], ["Ga", 0.1667, 0.6667, 0.1697], ["Ga", 0.3333, 1.0, 0.1697], ["Ga", 0.1667, 0.1667, 0.1697], ["Ga", 0.3333, 0.5, 0.1697], ["Ga", 0.5, 0.8333, 0.1697], ["Ga", 0.5, 0.3333, 0.1697], ["Ga", 0.6667, 0.6667, 0.1697], ["Ga", 0.8333, 1.0, 0.1697], ["Ga", 0.6667, 0.1667, 0.1697], ["Ga", 0.8333, 0.5, 0.1697], ["Ga", 0.0, 0.8333, 0.1697], ["Ga", 1.0, 0.3333, 0.1697], ["N", 0.0, 0.5, 0.1836], ["N", 0.1667, 0.8333, 0.1836], ["N", 0.0, 0.0, 0.1836], ["N", 0.1667, 0.3333, 0.1836], ["N", 0.3333, 0.6667, 0.1836], ["N", 0.3333, 0.1667, 0.1836], ["N", 0.5, 0.5, 0.1836], ["N", 0.6667, 0.8333, 0.1836], ["N", 0.5, 0.0, 0.1836], ["N", 0.6667, 0.3333, 0.1836], ["N", 0.8333, 0.6667, 0.1836], ["N", 0.8333, 0.1667, 0.1836], ["Ga", 0.0, 0.5, 0.2262], ["Ga", 0.1667, 0.8333, 0.2262], ["Ga", 0.0, 0.0, 0.2262], ["Ga", 0.1667, 0.3333, 0.2262], ["Ga", 0.3333, 0.6667, 0.2262], ["Ga", 0.3333, 0.1667, 0.2262], ["Ga", 0.5, 0.5, 0.2262], ["Ga", 0.6667, 0.8333, 0.2262], ["Ga", 0.5, 0.0, 0.2262], ["Ga", 0.6667, 0.3333, 0.2262], ["Ga", 0.8333, 0.6667, 0.2262], ["Ga", 0.8333, 0.1667, 0.2262], ["N", 0.1667, 0.6667, 0.2402], ["N", 0.3333, 1.0, 0.2402], ["N", 0.1667, 0.1667, 0.2402], ["N", 0.3333, 0.5, 0.2402], ["N", 0.5, 0.8333, 0.2402], ["N", 0.5, 0.3333, 0.2402], ["N", 0.6667, 0.6667, 0.2402], ["N", 0.8333, 1.0, 0.2402], ["N", 0.6667, 0.1667, 0.2402], ["N", 0.8333, 0.5, 0.2402], ["N", 0.0, 0.8333, 0.2402], ["N", 1.0, 0.3333, 0.2402], ["H", 0.3333, 1.0, 0.2624], ["H", 0.1667, 0.1667, 0.2624], ["H", 0.3333, 0.5, 0.2624], ["H", 0.5, 0.8333, 0.2624], ["H", 0.6667, 0.6667, 0.2624], ["H", 0.6667, 0.1667, 0.2624], ["H", 0.8333, 0.5, 0.2624], ["H", 0.0, 0.8333, 0.2624], ["H", 1.0, 0.3333, 0.2624], ["O", 0.5133, 0.8313, 0.6989], ["Al", 0.8376, 0.3174, 0.7805], ["O", 0.6777, 0.1538, 0.9088], ["O", 0.4577, 0.5474, 0.6889], ["O", 0.1364, 0.8991, 0.7537], ["O", 0.1576, 0.0325, 0.9149], ["Al", 0.2114, 0.0293, 0.781], ["Al", 0.4754, 0.8212, 0.7349], ["O", 0.3451, 0.0489, 0.7032], ["Al", 0.6314, 0.8405, 0.829], ["O", 0.6561, 0.1603, 0.7796], ["O", 0.048, 0.0283, 0.962], ["O", 0.8784, 0.3356, 0.7424], ["O", 0.0137, 0.5904, 0.8584], ["O", 0.8679, 0.4331, 0.9109], ["O", 0.5675, 0.1657, 0.847], ["O", 0.8838, 0.6537, 0.7543], ["O", 0.9467, 0.2701, 0.7971], ["O", 0.0419, 0.1226, 0.8389], ["O", 0.1987, 0.7677, 0.7047], ["O", 0.5175, 0.3186, 0.6868], ["O", 0.053, 0.881, 0.8633], ["O", 0.9922, 0.4324, 0.9586], ["Al", 0.4615, 0.5346, 0.8346], ["O", 0.2223, 0.3579, 0.6503], ["O", 0.4861, 0.2561, 0.8052], ["Al", 0.3212, 0.8588, 0.9479], ["O", 0.568, 0.6321, 0.9147], ["Al", 0.223, 0.2468, 0.8318], ["Al", 0.2091, 0.692, 0.6733], ["O", 0.295, 0.5523, 0.92], ["Sn", 0.7039, 0.7413, 0.8826], ["O", 0.0422, 0.8968, 0.8038], ["O", 0.3526, 0.1361, 0.7545], ["O", 0.4878, 0.9938, 0.9616], ["O", 0.801, 0.8495, 0.8467], ["O", 0.202, 0.1748, 0.7944], ["Al", 0.8932, 0.0994, 0.677], ["O", 0.5323, 0.8583, 0.9173], ["O", 0.8211, 0.8254, 0.9195], ["Al", 0.9776, 0.7064, 0.875], ["Al", 0.2308, 0.4896, 0.882], ["O", 0.502, 0.0521, 0.6501], ["Al", 0.2082, 0.1767, 0.9405], ["O", 0.3365, 0.7127, 0.9609], ["O", 0.0655, 0.7637, 0.9081], ["O", 0.8017, 0.4332, 0.7988], ["Al", 0.4942, 0.7099, 0.6736], ["O", 0.653, 0.7902, 0.6516], ["Al", 0.3787, 0.3441, 0.6699], ["O", 0.767, 0.5071, 0.7027], ["O", 0.3128, 0.1581, 0.6499], ["Al", 0.9693, 0.2478, 0.7279], ["O", 0.7971, 0.6229, 0.8819], ["Al", 0.3951, 0.0963, 0.8347], ["O", 0.3567, 0.1977, 0.9625], ["Al", 0.9828, 0.938, 0.8355], ["O", 0.5619, 0.6577, 0.8052], ["Al", 0.1245, 0.4193, 0.6697], ["O", 0.8055, 0.6496, 0.6515], ["Al", 0.342, 0.8415, 0.7921], ["O", 0.9355, 0.9816, 0.655], ["Sn", 0.4233, 0.8591, 0.8795], ["O", 0.3767, 0.8851, 0.7533], ["Al", 0.5243, 0.6151, 0.768], ["O", 0.7815, 0.1474, 0.9575], ["O", 0.5588, 0.4993, 0.9608], ["O", 0.8647, 0.0611, 0.715], ["O", 0.3288, 0.9926, 0.8024], ["O", 0.3304, 0.9114, 0.912], ["Al", 0.1552, 0.6047, 0.8379], ["O", 0.3995, 0.6496, 0.7493], ["Al", 0.2567, 0.9038, 0.7284], ["Al", 0.2488, 0.334, 0.7773], ["O", 0.526, 0.4596, 0.6457], ["O", 0.6634, 0.3239, 0.9574], ["O", 0.2862, 0.6681, 0.8678], ["Al", 0.7415, 0.4496, 0.8923], ["Sn", 0.3183, 0.474, 0.7222], ["O", 0.5076, 0.8748, 0.8053], ["Al", 0.1293, 0.428, 0.9369], ["O", 0.1639, 0.3098, 0.9576], ["O", 0.0057, 0.2738, 0.6889], ["Al", 0.4193, 0.2269, 0.719], ["O", 0.0648, 0.3784, 0.9015], ["Al", 0.457, 0.6887, 0.935], ["O", 0.6065, 0.7635, 0.9629], ["Al", 0.2022, 0.9379, 0.8896], ["Al", 0.9534, 0.3949, 0.8728], ["Al", 0.7438, 0.3488, 0.7208], ["O", 0.7747, 0.3744, 0.8625], ["O", 0.2127, 0.6886, 0.806], ["O", 0.1078, 0.4345, 0.8497], ["Al", 0.6886, 0.6782, 0.945], ["O", 0.7662, 0.0043, 0.8119], ["Sn", 0.6588, 0.3672, 0.8281], ["Al", 0.669, 0.1816, 0.6637], ["O", 0.8466, 0.6995, 0.9619], ["Al", 0.8069, 0.3124, 0.9395], ["O", 0.6109, 0.9577, 0.8616], ["O", 0.2965, 0.2881, 0.706], ["O", 0.2108, 0.539, 0.697], ["Al", 0.421, 0.3396, 0.8812], ["O", 0.3227, 0.1922, 0.8541], ["O", 0.217, 0.8485, 0.651], ["O", 0.8598, 0.21, 0.8592], ["Al", 0.5175, 0.2, 0.7717], ["O", 0.5919, 0.3058, 0.7409], ["O", 0.7095, 0.3458, 0.6474], ["Al", 0.6858, 0.1442, 0.8695], ["O", 0.4096, 0.4331, 0.7588], ["O", 0.3206, 0.9499, 0.8605], ["O", 0.5392, 0.6989, 0.8567], ["Al", 0.3368, 0.0219, 0.6655], ["Al", 0.7781, 0.8883, 0.7344], ["O", 0.0709, 0.5292, 0.6517], ["O", 0.1673, 0.8445, 0.9628], ["O", 0.8175, 0.7961, 0.7034], ["Al", 0.9106, 0.1615, 0.8266], ["Al", 0.9656, 0.8172, 0.7692], ["O", 0.3054, 0.4136, 0.8131], ["O", 0.8971, 0.9226, 0.7613], ["Al", 0.8109, 0.8012, 0.6661], ["O", 0.6435, 0.9164, 0.7517], ["O", 0.3375, 0.4297, 0.8666], ["O", 0.5717, 0.3638, 0.904], ["Al", 0.6247, 0.0269, 0.9362], ["O", 0.6578, 0.6828, 0.7427], ["O", 0.5603, 0.4538, 0.8495], ["O", 0.7919, 0.1304, 0.6501], ["Al", 0.6665, 0.4602, 0.6685], ["Sn", 0.0088, 0.859, 0.9378], ["O", 0.3418, 0.3003, 0.9169], ["O", 0.711, 0.2107, 0.6989], ["Al", 0.6528, 0.001, 0.7844], ["Al", 0.4998, 0.3364, 0.9406], ["O", 0.1374, 0.3309, 0.7474], ["Al", 0.7799, 0.6432, 0.726], ["O", 0.3534, 0.6932, 0.6511]]}, "structure_after_r2scan": {"lattice_angstrom": [[9.567, 5.524, 0.0], [-9.567, 5.524, 0.0], [0.0, 0.0, 45.918]], "sites_fractional": [["Ga", 0.0078, 0.5058, 0.6126], ["Ga", 0.1726, 0.837, 0.6116], ["Ga", 0.996, 0.0023, 0.6138], ["Ga", 0.1774, 0.3381, 0.611], ["Ga", 0.3365, 0.6717, 0.6111], ["Ga", 0.3334, 0.1691, 0.6102], ["Ga", 0.5064, 0.5002, 0.6085], ["Ga", 0.6639, 0.8301, 0.6111], ["Ga", 0.5, 0.006, 0.6107], ["Ga", 0.6705, 0.3372, 0.6082], ["Ga", 0.8325, 0.6647, 0.6112], ["Ga", 0.831, 0.1636, 0.6103], ["N", 0.1702, 0.6704, 0.5967], ["N", 0.3341, 0.0031, 0.5962], ["N", 0.1623, 0.1652, 0.5976], ["N", 0.3399, 0.5064, 0.5966], ["N", 0.5031, 0.8397, 0.5976], ["N", 0.5009, 0.3301, 0.5949], ["N", 0.6703, 0.6692, 0.5957], ["N", 0.8315, 0.9975, 0.5973], ["N", 0.6691, 0.1684, 0.5961], ["N", 0.842, 0.5052, 0.5969], ["N", 0.0019, 0.8372, 0.5998], ["N", 0.0031, 0.3339, 0.5992], ["Ga", 0.1671, 0.6673, 0.5546], ["Ga", 0.3335, 0.0004, 0.5543], ["Ga", 0.1654, 0.1659, 0.5549], ["Ga", 0.3343, 0.5013, 0.5544], ["Ga", 0.5006, 0.8344, 0.5548], ["Ga", 0.4997, 0.3323, 0.5535], ["Ga", 0.6674, 0.6672, 0.554], ["Ga", 0.8333, 0.9993, 0.5548], ["Ga", 0.6666, 0.1664, 0.5541], ["Ga", 0.8354, 0.5015, 0.5545], ["Ga", 0.0005, 0.8344, 0.5557], ["Ga", 0.0005, 0.3338, 0.5554], ["N", 0.0, 0.5, 0.5405], ["N", 0.1667, 0.8333, 0.5405], ["N", 0.0, 0.0, 0.5405], ["N", 0.1667, 0.3333, 0.5405], ["N", 0.3333, 0.6667, 0.5405], ["N", 0.3333, 0.1667, 0.5405], ["N", 0.5, 0.5, 0.5405], ["N", 0.6667, 0.8333, 0.5405], ["N", 0.5, 0.0, 0.5405], ["N", 0.6667, 0.3333, 0.5405], ["N", 0.8333, 0.6667, 0.5405], ["N", 0.8333, 0.1667, 0.5405], ["Ga", 0.0, 0.5, 0.4979], ["Ga", 0.1667, 0.8333, 0.4979], ["Ga", 0.0, 0.0, 0.4979], ["Ga", 0.1667, 0.3333, 0.4979], ["Ga", 0.3333, 0.6667, 0.4979], ["Ga", 0.3333, 0.1667, 0.4979], ["Ga", 0.5, 0.5, 0.4979], ["Ga", 0.6667, 0.8333, 0.4979], ["Ga", 0.5, 0.0, 0.4979], ["Ga", 0.6667, 0.3333, 0.4979], ["Ga", 0.8333, 0.6667, 0.4979], ["Ga", 0.8333, 0.1667, 0.4979], ["N", 0.1667, 0.6667, 0.484], ["N", 0.3333, 1.0, 0.484], ["N", 0.1667, 0.1667, 0.484], ["N", 0.3333, 0.5, 0.484], ["N", 0.5, 0.8333, 0.484], ["N", 0.5, 0.3333, 0.484], ["N", 0.6667, 0.6667, 0.484], ["N", 0.8333, 1.0, 0.484], ["N", 0.6667, 0.1667, 0.484], ["N", 0.8333, 0.5, 0.484], ["N", 0.0, 0.8333, 0.484], ["N", 1.0, 0.3333, 0.484], ["Ga", 0.1667, 0.6667, 0.4414], ["Ga", 0.3333, 1.0, 0.4414], ["Ga", 0.1667, 0.1667, 0.4414], ["Ga", 0.3333, 0.5, 0.4414], ["Ga", 0.5, 0.8333, 0.4414], ["Ga", 0.5, 0.3333, 0.4414], ["Ga", 0.6667, 0.6667, 0.4414], ["Ga", 0.8333, 1.0, 0.4414], ["Ga", 0.6667, 0.1667, 0.4414], ["Ga", 0.8333, 0.5, 0.4414], ["Ga", 0.0, 0.8333, 0.4414], ["Ga", 1.0, 0.3333, 0.4414], ["N", 0.0, 0.5, 0.4274], ["N", 0.1667, 0.8333, 0.4274], ["N", 0.0, 0.0, 0.4274], ["N", 0.1667, 0.3333, 0.4274], ["N", 0.3333, 0.6667, 0.4274], ["N", 0.3333, 0.1667, 0.4274], ["N", 0.5, 0.5, 0.4274], ["N", 0.6667, 0.8333, 0.4274], ["N", 0.5, 0.0, 0.4274], ["N", 0.6667, 0.3333, 0.4274], ["N", 0.8333, 0.6667, 0.4274], ["N", 0.8333, 0.1667, 0.4274], ["Ga", 0.0, 0.5, 0.3848], ["Ga", 0.1667, 0.8333, 0.3848], ["Ga", 0.0, 0.0, 0.3848], ["Ga", 0.1667, 0.3333, 0.3848], ["Ga", 0.3333, 0.6667, 0.3848], ["Ga", 0.3333, 0.1667, 0.3848], ["Ga", 0.5, 0.5, 0.3848], ["Ga", 0.6667, 0.8333, 0.3848], ["Ga", 0.5, 0.0, 0.3848], ["Ga", 0.6667, 0.3333, 0.3848], ["Ga", 0.8333, 0.6667, 0.3848], ["Ga", 0.8333, 0.1667, 0.3848], ["N", 0.1667, 0.6667, 0.3708], ["N", 0.3333, 1.0, 0.3708], ["N", 0.1667, 0.1667, 0.3708], ["N", 0.3333, 0.5, 0.3708], ["N", 0.5, 0.8333, 0.3708], ["N", 0.5, 0.3333, 0.3708], ["N", 0.6667, 0.6667, 0.3708], ["N", 0.8333, 1.0, 0.3708], ["N", 0.6667, 0.1667, 0.3708], ["N", 0.8333, 0.5, 0.3708], ["N", 0.0, 0.8333, 0.3708], ["N", 1.0, 0.3333, 0.3708], ["H", 0.3333, 1.0, 0.3486], ["H", 0.1667, 0.1667, 0.3486], ["H", 0.3333, 0.5, 0.3486], ["H", 0.5, 0.8333, 0.3486], ["H", 0.6667, 0.6667, 0.3486], ["H", 0.6667, 0.1667, 0.3486], ["H", 0.8333, 0.5, 0.3486], ["H", 0.0, 0.8333, 0.3486], ["H", 1.0, 0.3333, 0.3486], ["Ga", 0.9975, 0.4893, 0.998], ["Ga", 0.161, 0.8314, 0.0026], ["Ga", 0.0015, 0.0024, 0.0009], ["Ga", 0.1625, 0.3269, 0.9979], ["Ga", 0.332, 0.6716, 0.0], ["Ga", 0.3332, 0.1661, 0.0017], ["Ga", 0.5039, 0.4979, 0.9995], ["Ga", 0.6563, 0.8235, 0.0009], ["Ga", 0.4995, 0.002, 0.0019], ["Ga", 0.66, 0.3294, 0.999], ["Ga", 0.834, 0.6665, 0.0019], ["Ga", 0.8257, 0.1611, 0.9981], ["N", 0.1598, 0.6603, 0.0136], ["N", 0.331, 0.9982, 0.015], ["N", 0.1671, 0.1682, 0.0149], ["N", 0.3326, 0.5, 0.011], ["N", 0.4975, 0.834, 0.0152], ["N", 0.4997, 0.3326, 0.0151], ["N", 0.6658, 0.6633, 0.0153], ["N", 0.8275, 0.9948, 0.0121], ["N", 0.6656, 0.1672, 0.0145], ["N", 0.8332, 0.4962, 0.0123], ["N", 0.9978, 0.8344, 0.0154], ["N", 0.996, 0.3236, 0.0135], ["Ga", 0.1652, 0.6649, 0.0563], ["Ga", 0.3335, 0.0003, 0.0571], ["Ga", 0.167, 0.1677, 0.0568], ["Ga", 0.3331, 0.4995, 0.0553], ["Ga", 0.4997, 0.8335, 0.0571], ["Ga", 0.5007, 0.3337, 0.0568], ["Ga", 0.6663, 0.666, 0.057], ["Ga", 0.8323, 0.9998, 0.0557], ["Ga", 0.6671, 0.1673, 0.0566], ["Ga", 0.8335, 0.4988, 0.0557], ["Ga", 0.9996, 0.8338, 0.0573], ["Ga", 0.9995, 0.3316, 0.0559], ["N", 0.0, 0.5, 0.0705], ["N", 0.1667, 0.8333, 0.0705], ["N", 0.0, 0.0, 0.0705], ["N", 0.1667, 0.3333, 0.0705], ["N", 0.3333, 0.6667, 0.0705], ["N", 0.3333, 0.1667, 0.0705], ["N", 0.5, 0.5, 0.0705], ["N", 0.6667, 0.8333, 0.0705], ["N", 0.5, 0.0, 0.0705], ["N", 0.6667, 0.3333, 0.0705], ["N", 0.8333, 0.6667, 0.0705], ["N", 0.8333, 0.1667, 0.0705], ["Ga", 0.0, 0.5, 0.1131], ["Ga", 0.1667, 0.8333, 0.1131], ["Ga", 0.0, 0.0, 0.1131], ["Ga", 0.1667, 0.3333, 0.1131], ["Ga", 0.3333, 0.6667, 0.1131], ["Ga", 0.3333, 0.1667, 0.1131], ["Ga", 0.5, 0.5, 0.1131], ["Ga", 0.6667, 0.8333, 0.1131], ["Ga", 0.5, 0.0, 0.1131], ["Ga", 0.6667, 0.3333, 0.1131], ["Ga", 0.8333, 0.6667, 0.1131], ["Ga", 0.8333, 0.1667, 0.1131], ["N", 0.1667, 0.6667, 0.1271], ["N", 0.3333, 1.0, 0.1271], ["N", 0.1667, 0.1667, 0.1271], ["N", 0.3333, 0.5, 0.1271], ["N", 0.5, 0.8333, 0.1271], ["N", 0.5, 0.3333, 0.1271], ["N", 0.6667, 0.6667, 0.1271], ["N", 0.8333, 1.0, 0.1271], ["N", 0.6667, 0.1667, 0.1271], ["N", 0.8333, 0.5, 0.1271], ["N", 0.0, 0.8333, 0.1271], ["N", 1.0, 0.3333, 0.1271], ["Ga", 0.1667, 0.6667, 0.1697], ["Ga", 0.3333, 1.0, 0.1697], ["Ga", 0.1667, 0.1667, 0.1697], ["Ga", 0.3333, 0.5, 0.1697], ["Ga", 0.5, 0.8333, 0.1697], ["Ga", 0.5, 0.3333, 0.1697], ["Ga", 0.6667, 0.6667, 0.1697], ["Ga", 0.8333, 1.0, 0.1697], ["Ga", 0.6667, 0.1667, 0.1697], ["Ga", 0.8333, 0.5, 0.1697], ["Ga", 0.0, 0.8333, 0.1697], ["Ga", 1.0, 0.3333, 0.1697], ["N", 0.0, 0.5, 0.1836], ["N", 0.1667, 0.8333, 0.1836], ["N", 0.0, 0.0, 0.1836], ["N", 0.1667, 0.3333, 0.1836], ["N", 0.3333, 0.6667, 0.1836], ["N", 0.3333, 0.1667, 0.1836], ["N", 0.5, 0.5, 0.1836], ["N", 0.6667, 0.8333, 0.1836], ["N", 0.5, 0.0, 0.1836], ["N", 0.6667, 0.3333, 0.1836], ["N", 0.8333, 0.6667, 0.1836], ["N", 0.8333, 0.1667, 0.1836], ["Ga", 0.0, 0.5, 0.2262], ["Ga", 0.1667, 0.8333, 0.2262], ["Ga", 0.0, 0.0, 0.2262], ["Ga", 0.1667, 0.3333, 0.2262], ["Ga", 0.3333, 0.6667, 0.2262], ["Ga", 0.3333, 0.1667, 0.2262], ["Ga", 0.5, 0.5, 0.2262], ["Ga", 0.6667, 0.8333, 0.2262], ["Ga", 0.5, 0.0, 0.2262], ["Ga", 0.6667, 0.3333, 0.2262], ["Ga", 0.8333, 0.6667, 0.2262], ["Ga", 0.8333, 0.1667, 0.2262], ["N", 0.1667, 0.6667, 0.2402], ["N", 0.3333, 1.0, 0.2402], ["N", 0.1667, 0.1667, 0.2402], ["N", 0.3333, 0.5, 0.2402], ["N", 0.5, 0.8333, 0.2402], ["N", 0.5, 0.3333, 0.2402], ["N", 0.6667, 0.6667, 0.2402], ["N", 0.8333, 1.0, 0.2402], ["N", 0.6667, 0.1667, 0.2402], ["N", 0.8333, 0.5, 0.2402], ["N", 0.0, 0.8333, 0.2402], ["N", 1.0, 0.3333, 0.2402], ["H", 0.3333, 1.0, 0.2624], ["H", 0.1667, 0.1667, 0.2624], ["H", 0.3333, 0.5, 0.2624], ["H", 0.5, 0.8333, 0.2624], ["H", 0.6667, 0.6667, 0.2624], ["H", 0.6667, 0.1667, 0.2624], ["H", 0.8333, 0.5, 0.2624], ["H", 0.0, 0.8333, 0.2624], ["H", 1.0, 0.3333, 0.2624], ["O", 0.5145, 0.8339, 0.6989], ["Al", 0.8354, 0.3186, 0.781], ["O", 0.6848, 0.1627, 0.9097], ["O", 0.4522, 0.5484, 0.6887], ["O", 0.1338, 0.9029, 0.7531], ["O", 0.15, 0.031, 0.9143], ["Al", 0.2077, 0.0322, 0.7808], ["Al", 0.4718, 0.8244, 0.7347], ["O", 0.3446, 0.0548, 0.7034], ["Al", 0.6262, 0.838, 0.8281], ["O", 0.6528, 0.1639, 0.7798], ["O", 0.0415, 0.0257, 0.9617], ["O", 0.8747, 0.3399, 0.7428], ["O", 0.0074, 0.5885, 0.8569], ["O", 0.8469, 0.4622, 0.92], ["O", 0.5637, 0.1715, 0.8487], ["O", 0.8784, 0.6528, 0.7551], ["O", 0.9436, 0.2636, 0.7951], ["O", 0.0355, 0.1194, 0.8384], ["O", 0.2053, 0.776, 0.7044], ["O", 0.5161, 0.3236, 0.6872], ["O", 0.0475, 0.8774, 0.8628], ["O", 0.988, 0.4299, 0.9593], ["Al", 0.4553, 0.5362, 0.835], ["O", 0.2198, 0.3605, 0.6506], ["O", 0.4882, 0.2618, 0.806], ["Al", 0.3177, 0.8601, 0.9474], ["O", 0.5627, 0.6334, 0.9143], ["Al", 0.216, 0.2456, 0.8313], ["Al", 0.2091, 0.695, 0.6733], ["O", 0.2868, 0.552, 0.9197], ["Sn", 0.6991, 0.7419, 0.8821], ["O", 0.0402, 0.8992, 0.8034], ["O", 0.3516, 0.1411, 0.7548], ["O", 0.4836, 0.9937, 0.9615], ["O", 0.7958, 0.848, 0.846], ["O", 0.1972, 0.177, 0.7941], ["Al", 0.8917, 0.1017, 0.6775], ["O", 0.5287, 0.8617, 0.9175], ["O", 0.8161, 0.8227, 0.919], ["Al", 0.9713, 0.7029, 0.8748], ["Al", 0.2263, 0.4973, 0.8817], ["O", 0.5017, 0.0556, 0.6502], ["Al", 0.1984, 0.1745, 0.9402], ["O", 0.3327, 0.7142, 0.9606], ["O", 0.0622, 0.7633, 0.9075], ["O", 0.8074, 0.4315, 0.8028], ["Al", 0.493, 0.7121, 0.6737], ["O", 0.6513, 0.7909, 0.6515], ["Al", 0.3788, 0.3503, 0.6705], ["O", 0.7652, 0.5112, 0.7029], ["O", 0.313, 0.161, 0.65], ["Al", 0.9641, 0.2503, 0.7284], ["O", 0.7899, 0.6216, 0.8801], ["Al", 0.3925, 0.1016, 0.8349], ["O", 0.346, 0.1967, 0.9624], ["Al", 0.9779, 0.9348, 0.8352], ["O", 0.5547, 0.6602, 0.8052], ["Al", 0.1213, 0.421, 0.6699], ["O", 0.8049, 0.6523, 0.6515], ["Al", 0.339, 0.8482, 0.792], ["O", 0.9331, 0.9838, 0.6552], ["Sn", 0.4233, 0.8666, 0.8792], ["O", 0.3762, 0.8911, 0.7533], ["Al", 0.5182, 0.6175, 0.7681], ["O", 0.7761, 0.1485, 0.9583], ["O", 0.5532, 0.4984, 0.9604], ["O", 0.8604, 0.0635, 0.7153], ["O", 0.3265, 0.9986, 0.8025], ["O", 0.3269, 0.9148, 0.9117], ["Al", 0.1565, 0.6139, 0.8373], ["O", 0.3951, 0.6532, 0.749], ["Al", 0.2569, 0.9099, 0.7284], ["Al", 0.2425, 0.3366, 0.7774], ["O", 0.5254, 0.4634, 0.6459], ["O", 0.6414, 0.3083, 0.9588], ["O", 0.2826, 0.6756, 0.8676], ["Al", 0.7335, 0.4532, 0.8948], ["Sn", 0.3136, 0.4766, 0.7224], ["O", 0.5024, 0.8786, 0.8056], ["Al", 0.1188, 0.428, 0.936], ["O", 0.1527, 0.3071, 0.9567], ["O", 0.0028, 0.2765, 0.6893], ["Al", 0.4176, 0.2322, 0.7194], ["O", 0.0508, 0.3927, 0.9], ["Al", 0.4515, 0.6896, 0.9345], ["O", 0.6013, 0.7621, 0.9628], ["Al", 0.1966, 0.9372, 0.8892], ["Al", 0.9547, 0.397, 0.8672], ["Al", 0.7414, 0.3536, 0.7212], ["O", 0.7733, 0.3717, 0.8668], ["O", 0.2085, 0.6949, 0.8051], ["O", 0.113, 0.4422, 0.8476], ["Al", 0.6828, 0.677, 0.9447], ["O", 0.7595, 0.9997, 0.8107], ["Sn", 0.6575, 0.3704, 0.8304], ["Al", 0.6682, 0.185, 0.6642], ["O", 0.8409, 0.7032, 0.9623], ["Al", 0.7941, 0.3143, 0.9406], ["O", 0.6119, 0.9665, 0.8623], ["O", 0.2943, 0.2919, 0.7062], ["O", 0.2073, 0.5422, 0.6969], ["Al", 0.4115, 0.3408, 0.8816], ["O", 0.3163, 0.1949, 0.854], ["O", 0.2171, 0.8516, 0.6508], ["O", 0.8571, 0.2132, 0.8558], ["Al", 0.5156, 0.2067, 0.7722], ["O", 0.591, 0.3136, 0.7416], ["O", 0.7078, 0.3483, 0.6476], ["Al", 0.6881, 0.1534, 0.8702], ["O", 0.4037, 0.436, 0.759], ["O", 0.3169, 0.9531, 0.8601], ["O", 0.5341, 0.7032, 0.8566], ["Al", 0.3361, 0.0247, 0.6659], ["Al", 0.7736, 0.8903, 0.7345], ["O", 0.0698, 0.5315, 0.6516], ["O", 0.163, 0.8442, 0.9625], ["O", 0.8132, 0.7972, 0.7036], ["Al", 0.9045, 0.1544, 0.8245], ["Al", 0.9633, 0.8188, 0.769], ["O", 0.3011, 0.4141, 0.8133], ["O", 0.8932, 0.922, 0.7608], ["Al", 0.8094, 0.803, 0.6664], ["O", 0.639, 0.9181, 0.7518], ["O", 0.3344, 0.4367, 0.8672], ["O", 0.5595, 0.3597, 0.9038], ["Al", 0.6226, 0.0302, 0.9364], ["O", 0.6518, 0.6829, 0.7429], ["O", 0.5554, 0.457, 0.8498], ["O", 0.7914, 0.1338, 0.6505], ["Al", 0.6654, 0.463, 0.6687], ["Sn", 0.0033, 0.8565, 0.9373], ["O", 0.3309, 0.2999, 0.9169], ["O", 0.7069, 0.2149, 0.6994], ["Al", 0.6463, 0.0028, 0.7843], ["Al", 0.49, 0.3328, 0.9408], ["O", 0.1332, 0.3342, 0.7472], ["Al", 0.7753, 0.6451, 0.7267], ["O", 0.3529, 0.6963, 0.651]]}, "definitions": "The barrier for holes is the channel's valence edge less the insulator's, and that for electrons is the insulator's conduction edge less the channel's. By our own rule, the glass's valence edge passes over one filled level for every 20 anions, which in oxides usually puts it 0.2 to 0.7 eV under the highest, and with nitrogen can put it further. Its conduction edge passes over up to as many empty levels that are spread over fewer than ten atoms.", "run_times": ["r²SCAN and HSE06 on the channel's crystal (4 atoms): 11 s on 16 vCPUs (Intel Xeon).", "melt, quench and vibrations of the glass with PET-MAD, 6 runs (125 atoms): 1,728 to 5,541 s each on 4 vCPUs (AMD EPYC, Intel Xeon).", "r²SCAN relaxation of the glass in the DFT code, 6 runs (125 atoms): 141 to 239 s each on 16 vCPUs (AMD EPYC).", "levels of the glass in the DFT code, once with HSE06 and twice with dielectric-dependent PBE0, 6 runs (125 atoms): 172 to 336 s each on 16 vCPUs (AMD EPYC, Intel Xeon).", "melt and quench of the insulator on the channel with PET-MAD, 10 runs (307 atoms): 1,553 to 4,521 s each on 16 vCPUs (AMD EPYC).", "r²SCAN relaxation of the stack in the DFT code, 10 runs (397 atoms): 429 to 1,533 s each on 16 vCPUs (AMD EPYC, Intel Xeon)."]}